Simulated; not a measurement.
{"property": "hyperfine couplings of a paramagnetic defect, as ESR and ENDOR would see them", "host": "polar orthorhombic HfO₂", "formula": "HfO2", "defect": "Al on a site of Hf next to N on a site of O", "symbol": "Al_Hf–N_O", "charge": 1, "spin_S": "1/2", "lies_on": "site 1 of O's 2 kinds (3 Hf at a mean 2.10 Å in the crystal)", "method": "Every coupling is calculated by DFT, and not measured, in the plane-wave PAW program VASP 6.6.1 (a patched build), with the tensors as in Szász, Hornos, Marsman and Gali (Phys. Rev. B 88, 075202). Each is under its method's name: the screened hybrid HSE06; DD-PBE0, an unscreened hybrid with a share of 1/ε∞ = 0.212 of exact exchange (with ε∞ from r²SCAN in our DFT code); the meta-GGA r²SCAN; or the GGA PBEsol. With less exact exchange a trapped carrier tends to spread further. The cell has 144 sites, on r²SCAN's lattice from our DFT code, with the Γ point alone, a cutoff of 400 eV and the PAW files Al_GW, Hf_sv, N and O. The starting structure and the spin came from an earlier search over sites, shapes and spins, in r²SCAN and HSE06 in our DFT code. HSE06 relaxed it at that spin, aiming at forces under 0.05 eV/Å. Each method was then made self-consistent at that one structure and spin, from HSE06's orbitals. The contact term includes VASP's perturbative term for the core's polarisation at N and O, which VASP finds with a GGA's potential in every method. It leaves out the frozen core's polarisation at Al and Hf. No quadrupole coupling is given for Hf, as the field gradient there depends too much on the PAW file or on spin–orbit coupling. The calculation is scalar-relativistic, with no spin–orbit coupling, and so has no g shift and no orbital term. It has no vibrations either. Nuclear spins, moments and abundances are from EasySpin's table, after Stone (IAEA INDC(NDS)-0658 and 0650).", "lab_check": "For nuclei other than transition-metal guests' own, the method passed its check against 73 measured couplings of 45 centres: HSE06's median error in a coupling's size was 7%, with 65 within 30%. DD-PBE0's was 7%, r²SCAN's 10% and PBEsol's 19%. HSE06's median error in 16 measured quadrupole couplings' sizes was 8%, and 58 of 71 centres had the point group of their source's model. Signs weren't checked, and many of the measured values were read from abstracts or from others' tables. Another 8 measured centres have no finished calculation.", "known_error": "In tests in HSE06 on a few centres, the largest coupling of the atom with the most spin changed by up to 7% in a cell twice as large (5 centres, in SiC, AlN, Si₃N₄ and HfO₂), by up to 3% with a higher cutoff and finer grids (9 centres), and by under 1% when relaxed further (10). In the first two of those tests, weaker couplings changed by up to 11% and 6%. All of those were at the Γ point. For five more centres in smaller cells of InGaZnO₄, In₂O₃ and ZnO, three of them at a mean-value point, the higher cutoff and finer grids changed none by over 4%. In narrower gaps the spin reaches further, and the errors are larger: for Se⁺ in Si, in PBEsol, 512 sites on a mesh changed the nearest Si's coupling by about 20%, and a weaker one by over a factor of two. Each PAW file was tested on a few small radicals or free ions, against all-electron X2C in PySCF in the same functional, with the coupling's operator by our own code. Each isotope below has VASP's error in a for the worst test with s-like spin, and for the worst with pure p or d spin, whose a comes from polarisation alone, where there was such a test. Those errors are percentages of the all-electron HSE06 value, and a positive one lies on the side away from zero. With p or d spin, much of r²SCAN's and PBEsol's difference from HSE06 in a is this error in the core's treatment, so b and the atoms' spins compare the functionals more fairly. The field gradients weren't tested in that way. Quadrupole couplings of B, Zn, Ga, Ge and In may be somewhat off. Searching 61 defects again, with three times the random moves, found a lower state at 7 of their 183 stable charges (4%).", "definitions": "Couplings are for H = S·A·I, with the state's whole spin S, and include the sign of the isotope's magnetic moment. The isotropic part a is the contact term. The axial part b is half of the dipolar principal value of largest size, so an axial tensor has a + 2b along its axis and a − b across it. At g = 2, 28.0 MHz splits a line by 1 mT. Vzz is the electric field gradient's principal value of largest size, and η is |Vxx − Vyy|/|Vzz|. In the methods other than HSE06, b and Vzz are from the principal values whose axes lie nearest to HSE06's. An atom's spin is the net spin, in electrons, of all the space that is nearer to it than to any other atom, so a vacancy's is shared among its neighbours. The parts by angular momentum are those within its PAW sphere, which misses much of a diffuse orbital and can take in some of a neighbour's. Places are in Å from the defect's middle. They and the axes are in the Cartesian frame of the primitive cell below. A small v is a vacancy.", "notes": ["The quadrupole coupling of Al may be somewhat too small, through its PAW file.", "In the search for starts this host's cell held electrons even around isovalent Zr, so a weakly held electron may be partly the host's own."], "structure_in_HSE06": {"in_words": "One Al lies 0.47 Å from a 7-fold site of Hf, with 4 O at 1.81 to 2.02 Å and 1 N at 1.93 Å. One N lies between the sites, with 1 O at 1.41 Å, 1 Al at 1.93 Å and 1 Hf at 2.34 Å. A 3-fold site of O is empty, 2.45 Å from the Al and 1.09 Å from the N. Those two atoms are 1.93 Å apart.", "atoms_as_element_x_y_z_spin": ["Al 0.33 -1.17 0.75 0.00", "N 0.33 0.36 -0.43 0.81", "O 1.73 0.33 -0.44 0.10", "O -1.09 -1.90 1.59 0.00", "O 1.47 -2.27 1.70 0.00", "O 0.76 0.05 2.19 0.02", "O 1.21 -2.16 -0.77 0.01", "Hf -0.04 1.81 -2.22 -0.01", "O -1.36 2.90 -0.85 0.00", "Hf -2.56 1.85 0.49 0.00", "O 0.80 0.12 -2.97 0.03", "O -3.17 0.13 -0.34 0.00", "O -1.48 -2.00 -0.96 0.01", "O 1.26 2.84 -0.89 0.01", "O -1.83 0.77 2.12 0.00", "O -1.80 0.78 -2.83 0.00"]}, "spin_on_all_atoms_by_element": {"HSE06": {"Al": 0.0, "Hf": 0.01, "N": 0.81, "O": 0.18}, "DD-PBE0": {"Al": 0.0, "Hf": 0.01, "N": 0.81, "O": 0.19}, "r²SCAN": {"Al": -0.01, "Hf": 0.01, "N": 0.8, "O": 0.2}, "PBEsol": {"Al": 0.0, "Hf": 0.02, "N": 0.75, "O": 0.24}}, "isotopes": {"¹⁴N": {"I": "1", "γ/2π_MHz/T": 3.078, "Q_barn": 0.02044, "natural_abundance_percent": 99.632, "tests_on_radicals": {"with s-like spin": {"all_electron_a_in_HSE06_MHz": 127, "VASP's_error_percent": {"HSE06": 2, "r²SCAN": 13, "PBEsol": 5}}, "with pure p spin": {"all_electron_a_in_HSE06_MHz": 26.2, "VASP's_error_percent": {"HSE06": 6, "r²SCAN": 67, "PBEsol": 22}}, "VASP's_error_in_b_in_HSE06_percent": 3}}, "²⁷Al": {"I": "5/2", "γ/2π_MHz/T": 11.103, "Q_barn": 0.1466, "natural_abundance_percent": 100.0, "tests_on_radicals": {"with s-like spin": {"all_electron_a_in_HSE06_MHz": 640, "VASP's_error_percent": {"HSE06": -1, "r²SCAN": -5, "PBEsol": 0}}, "with pure p spin": {"all_electron_a_in_HSE06_MHz": -118, "VASP's_error_percent": {"HSE06": 4, "r²SCAN": 11, "PBEsol": -4}}, "VASP's_error_in_b_in_HSE06_percent": 0}}, "¹⁷O": {"I": "5/2", "γ/2π_MHz/T": -5.774, "Q_barn": -0.0256, "natural_abundance_percent": 0.038, "tests_on_radicals": {"with s-like spin": {"all_electron_a_in_HSE06_MHz": -275, "VASP's_error_percent": {"HSE06": 3, "r²SCAN": 15, "PBEsol": 6}}, "with pure p spin": {"all_electron_a_in_HSE06_MHz": -58.8, "VASP's_error_percent": {"HSE06": 5, "r²SCAN": 69, "PBEsol": 19}}, "VASP's_error_in_b_in_HSE06_percent": 2}}, "¹⁷⁷Hf": {"I": "7/2", "γ/2π_MHz/T": 1.728, "Q_barn": 3.37, "natural_abundance_percent": 18.6, "tests_on_radicals": {"with pure d spin": "none", "with s-like spin": {"all_electron_a_in_HSE06_MHz": 511, "VASP's_error_percent": {"HSE06": 10, "r²SCAN": 10, "PBEsol": 12}}, "VASP's_error_in_b_in_HSE06_percent": -7}}}, "about_the_shells": "No symmetry was imposed on the runs. The approximate point group has those of the crystal's operations that keep the nearby atoms within 0.07 Å (0.2 Å in a flexible network, if its bonds match), and the main spins and their couplings within 15%, in HSE06 or on a mesh if one was run. Spins and tensors are averaged over it, since the supercell and its k-point often have less symmetry than the defect. Where they split like nuclei by more than that, the group found is too low. A shell is the nuclei of one element that lie about as far from the defect's middle and whose principal values match within about 5% of the largest, by symmetry or by chance. Its values are their mean, and its place, neighbours and axis are those of one of them. Only the defect's own atoms, those with the most spin and the most strongly coupled are given, and none that lies nearly as close to the defect's image in the next cell. The values are for one frozen structure, whose spin can be gathered on fewer atoms than ESR finds. A real centre that hops or tunnels between like distortions shows their average, and one on another of the host's sites may differ.", "approximate_point_group": "C1", "shells": [{"nucleus": "¹⁴N", "count": 1, "role": "the defect's own and the one with the most spin in HSE06", "place_Å": "0.33 0.36 -0.43", "neighbours": "1 O at 1.41 Å, 1 Al at 1.93 Å and 1 Hf at 2.34 Å", "spin_on_each_atom": {"HSE06": 0.815, "DD-PBE0": 0.808, "r²SCAN": 0.801, "PBEsol": 0.748}, "spin_in_its_sphere_in_HSE06": {"s": 0.022, "p": 0.549}, "isotropic_a_MHz": {"HSE06": 33.3, "DD-PBE0": 31.3, "r²SCAN": 59.5, "PBEsol": 21.9}, "core's_part_of_a_in_HSE06_MHz": -42.4, "axial_b_MHz": {"HSE06": 42.2, "DD-PBE0": 42.0, "r²SCAN": 42.6, "PBEsol": 38.3}, "principal_values_in_HSE06_MHz": [118, -9.9, -7.97], "axis_of_b_in_HSE06": "0.01 0.63 0.78", "quadrupole_coupling_eQVzz/h_MHz": {"HSE06": -6.73, "DD-PBE0": -6.7, "r²SCAN": -6.76, "PBEsol": -6.23}, "η_in_HSE06": 0.61}, {"nucleus": "²⁷Al", "count": 1, "role": "the defect's own", "place_Å": "0.33 -1.17 0.75", "from_the_nearest_atom_with_the_most_spin_Å": 1.93, "neighbours": "4 O at 1.81 to 2.02 Å and 1 N at 1.93 Å", "spin_on_each_atom": {"HSE06": -0.004, "DD-PBE0": -0.004, "r²SCAN": -0.006, "PBEsol": -0.003}, "spin_in_its_sphere_in_HSE06": {"s": -0.004, "p": -0.004, "d": 0.001}, "isotropic_a_MHz": {"HSE06": -33.8, "DD-PBE0": -33.1, "r²SCAN": -36.1, "PBEsol": -31.4}, "axial_b_MHz": {"HSE06": 0.72, "DD-PBE0": 0.73, "r²SCAN": 0.66, "PBEsol": 0.73}, "principal_values_in_HSE06_MHz": [-35.1, -34.0, -32.4], "axis_of_b_in_HSE06": "-0.39 -0.64 0.66", "quadrupole_coupling_eQVzz/h_MHz": {"HSE06": -10.3, "DD-PBE0": -10.3, "r²SCAN": -9.97, "PBEsol": -10.2}, "η_in_HSE06": 0.53}, {"nucleus": "¹⁷O", "count": 1, "place_Å": "1.73 0.33 -0.44", "from_the_nearest_atom_with_the_most_spin_Å": 1.41, "neighbours": "1 N at 1.41 Å and 2 Hf at 2.15 to 2.27 Å", "spin_on_each_atom": {"HSE06": 0.096, "DD-PBE0": 0.098, "r²SCAN": 0.099, "PBEsol": 0.112}, "spin_in_its_sphere_in_HSE06": {"s": 0.001, "p": 0.067}, "isotropic_a_MHz": {"HSE06": -7.8, "DD-PBE0": -7.02, "r²SCAN": -18.1, "PBEsol": -2.14}, "core's_part_of_a_in_HSE06_MHz": 12.7, "axial_b_MHz": {"HSE06": -18.8, "DD-PBE0": -18.9, "r²SCAN": -18.1, "PBEsol": -19.8}, "principal_values_in_HSE06_MHz": [-45.3, 12.8, 9.11], "axis_of_b_in_HSE06": "0.03 0.62 0.78", "quadrupole_coupling_eQVzz/h_MHz": {"HSE06": -11.9, "DD-PBE0": -11.8, "r²SCAN": -11.8, "PBEsol": -11.0}, "η_in_HSE06": 0.56}, {"nucleus": "¹⁷⁷Hf", "count": 1, "place_Å": "2.47 -0.93 -2.18", "from_the_nearest_atom_with_the_most_spin_Å": 3.06, "neighbours": "7 O at 2.05 to 2.27 Å", "spin_on_each_atom": {"HSE06": 0.008, "DD-PBE0": 0.009, "r²SCAN": 0.009, "PBEsol": 0.011}, "spin_in_its_sphere_in_HSE06": {"s": 0.001, "p": 0.001, "d": 0.006}, "isotropic_a_MHz": {"HSE06": 26.6, "DD-PBE0": 27.3, "r²SCAN": 28.0, "PBEsol": 32.1}, "axial_b_MHz": {"HSE06": 2.21, "DD-PBE0": 2.29, "r²SCAN": 2.16, "PBEsol": 2.81}, "principal_values_in_HSE06_MHz": [31.0, 24.5, 24.3], "axis_of_b_in_HSE06": "-0.27 0.58 0.77"}, {"nucleus": "¹⁷⁷Hf", "count": 1, "place_Å": "2.89 1.92 0.42", "from_the_nearest_atom_with_the_most_spin_Å": 3.12, "neighbours": "7 O at 2.09 to 2.29 Å", "spin_on_each_atom": {"HSE06": 0.007, "DD-PBE0": 0.007, "r²SCAN": 0.008, "PBEsol": 0.009}, "spin_in_its_sphere_in_HSE06": {"s": 0.001, "p": 0.001, "d": 0.006}, "isotropic_a_MHz": {"HSE06": 23.6, "DD-PBE0": 24.1, "r²SCAN": 24.6, "PBEsol": 26.7}, "axial_b_MHz": {"HSE06": 2.11, "DD-PBE0": 2.18, "r²SCAN": 2.05, "PBEsol": 2.68}, "principal_values_in_HSE06_MHz": [27.8, 21.5, 21.4], "axis_of_b_in_HSE06": "0.60 0.76 0.26"}, {"nucleus": "¹⁷O", "count": 1, "place_Å": "0.80 0.12 -2.97", "from_the_nearest_atom_with_the_most_spin_Å": 2.59, "neighbours": "3 Hf at 2.03 to 2.13 Å", "spin_on_each_atom": {"HSE06": 0.03, "DD-PBE0": 0.031, "r²SCAN": 0.034, "PBEsol": 0.042}, "spin_in_its_sphere_in_HSE06": {"s": 0.001, "p": 0.025}, "isotropic_a_MHz": {"HSE06": -9.83, "DD-PBE0": -9.6, "r²SCAN": -11.8, "PBEsol": -8.68}, "core's_part_of_a_in_HSE06_MHz": 4.13, "axial_b_MHz": {"HSE06": -5.26, "DD-PBE0": -5.39, "r²SCAN": -5.97, "PBEsol": -6.73}, "principal_values_in_HSE06_MHz": [-20.3, -4.71, -4.44], "axis_of_b_in_HSE06": "-0.41 -0.27 0.87", "quadrupole_coupling_eQVzz/h_MHz": {"HSE06": 1.79, "DD-PBE0": 1.74, "r²SCAN": 1.61, "PBEsol": 1.42}, "η_in_HSE06": 0.25}, {"nucleus": "¹⁷⁷Hf", "count": 1, "place_Å": "-0.04 1.81 -2.22", "from_the_nearest_atom_with_the_most_spin_Å": 2.34, "neighbours": "6 O at 2.03 to 2.20 Å and 1 N at 2.34 Å", "spin_on_each_atom": {"HSE06": -0.009, "DD-PBE0": -0.008, "r²SCAN": -0.01, "PBEsol": -0.007}, "spin_in_its_sphere_in_HSE06": {"p": -0.001, "d": -0.008}, "isotropic_a_MHz": {"HSE06": -15.0, "DD-PBE0": -14.5, "r²SCAN": -17.0, "PBEsol": -12.9}, "axial_b_MHz": {"HSE06": -0.61, "DD-PBE0": -0.59, "r²SCAN": -0.66, "PBEsol": -0.45}, "principal_values_in_HSE06_MHz": [-16.2, -14.4, -14.3], "axis_of_b_in_HSE06": "-0.03 -0.58 0.81"}, {"nucleus": "¹⁷O", "count": 1, "place_Å": "0.76 0.05 2.19", "from_the_nearest_atom_with_the_most_spin_Å": 2.67, "neighbours": "1 Al at 1.93 Å and 2 Hf at 2.05 to 2.12 Å", "spin_on_each_atom": {"HSE06": 0.017, "DD-PBE0": 0.018, "r²SCAN": 0.02, "PBEsol": 0.023}, "spin_in_its_sphere_in_HSE06": {"s": 0.001, "p": 0.013}, "isotropic_a_MHz": {"HSE06": -5.28, "DD-PBE0": -5.18, "r²SCAN": -6.48, "PBEsol": -4.6}, "core's_part_of_a_in_HSE06_MHz": 2.22, "axial_b_MHz": {"HSE06": -3.12, "DD-PBE0": -3.19, "r²SCAN": -3.58, "PBEsol": -3.8}, "principal_values_in_HSE06_MHz": [-11.5, -2.24, -2.09], "axis_of_b_in_HSE06": "0.32 -0.27 0.91", "quadrupole_coupling_eQVzz/h_MHz": {"HSE06": 1.9, "DD-PBE0": 1.86, "r²SCAN": 1.78, "PBEsol": 1.68}, "η_in_HSE06": 0.67}], "agreement_between_methods": {"about": "Each is against HSE06. The overlap is 1 − Σ|s − s′|/Σ(|s| + |s′|) over all atoms, and is 1 where their spins are the same. The counts and the mean are over the shells above that have a principal value of 5 MHz or more in HSE06, and the mean is of the changes' sizes, in the principal value whose axis lies nearest to that of HSE06's largest. DD-PBE0 has nearly HSE06's share of exact exchange in this host, so their agreement is little test.", "DD-PBE0": {"overlap_of_the_atoms'_spins": 0.99, "shells_with_the_same_sign_of_a": "8 of 8", "same_strongest_shell": true, "mean_change_in_the_largest_principal_value_percent": 2}, "r²SCAN": {"overlap_of_the_atoms'_spins": 0.98, "shells_with_the_same_sign_of_a": "8 of 8", "same_strongest_shell": true, "mean_change_in_the_largest_principal_value_percent": 13}, "PBEsol": {"overlap_of_the_atoms'_spins": 0.94, "shells_with_the_same_sign_of_a": "8 of 8", "same_strongest_shell": true, "mean_change_in_the_largest_principal_value_percent": 12}}, "host_crystal": {"space_group": "Pca2_1", "primitive_cell_Å": ["0.0000 5.0301 0.0000", "0.0000 0.0000 5.0588", "5.2461 0.0000 0.0000"], "supercell_matrix": [[-2, 1, -1], [1, -2, -1], [-1, -2, 1]], "nearest_image_Å": 12.4}, "run_times": ["a rough start in PBEsol or PBEsol+U, an HSE06 relaxation, and the couplings in HSE06 and then in the three other methods, in VASP (144 atoms): 6,206 s on 16 vCPUs (AMD EPYC)."]}